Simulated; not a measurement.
{"step": "Cu(cyclo[CCHCHCHCH])* → Cu* + cyclo[CCHCHCHCH]*", "face": "θ-CuAl₂(001)", "about": "Part of a network of reactions for the thermal atomic layer deposition of CuAl2 on itself. The slab was cut from the crystal at rev-vdW-DF2's lattice (a = 6.044, c = 4.870 Å), and is 7.1 Å thick, with its lowest 55% of atoms held and Al outermost. In rev-vdW-DF2 it had the lowest surface energy of 29 endings of 9 low-index faces that aren't polar, each in its smallest cell, at chemical potentials midway between those of the film's equilibria with its two neighbouring solids. In rev-vdW-DF2's tests of this slab with Cl, CO and an adatom, a finer k-mesh than the energies' moved an energy of adsorption by up to 0.07 eV (5.8%), a wider cell (where the site was the same) by 0.02 eV (1.8%), and more held layers by 0.10 eV (8.0%), where the percentages are of those energies' mean size. The film is taken to be this form of the crystal, though it may grow in another, or be amorphous.", "method": "Plane-wave PAW DFT in our DFT code. rev-vdW-DF2 made the structures and vibrations, from starts that learned potentials proposed, and r²SCAN+rVV10, optB88-vdW and RPBE are single points on those structures. optB88-vdW is close kin to rev-vdW-DF2, so their agreement shows little, and RPBE has no dispersion, so it binds large fragments too weakly. A star marks what is adsorbed. Each fragment is alone in its cell on a clean face, where a film that grows is crowded and rough. Energies are electronic, with no zero-point energy unless they say so. The slab is Al64Cu24, with its lowest 48 atoms held, in a cell of 1.46 nm² by 25 Å, with a dipole correction. Its k-mesh is 3×3 for structures and 3×3 for energies, which are extrapolated from a Gaussian smearing of 0.2 eV. Each energy had a search for lower electronic states. rev-vdW-DF2's also tested for a magnet, and the other methods have spin only where it found one. Wavenumbers are with the slab held still, so by the reduced mass the stretch of a bond to one of its atoms is too low, by up to about half where that atom is much the lighter. Reactants and products are each at their lowest found, and apart, from runs that aren't among those timed here. Atoms count as bonded within 1.22 times the sum of their covalent radii plus 0.1 Å, and hollows of different stacking aren't told apart.", "search": "The learned potential PET-MAD began 32 scans, and refined the lowest, which it also tried at 24 other places. Another learned potential climbed from 32 copies of the lowest tops. DFT tried 1 of the lowest paths, and a lower one may exist. Moves between sites and conformers are taken to be faster than the step. One calculator jumped between all these structures, which is the likely cause of any warning on its trajectory's energy.", "known_errors": ["Against 15 barriers of small molecules on Ru, Rh, Ir and NiAl, derived from measurements (three are those of functionals that match molecular beams, one of them RPBE), the mean absolute error was 0.41 eV (46% of the mean size) in rev-vdW-DF2, 0.50 (55%) in r²SCAN+rVV10, 0.35 (39%) in optB88-vdW and 0.16 (18%) in RPBE. On average rev-vdW-DF2 put the 7 from the gas 0.56 eV (77%) too low, the 5 splittings on the surface 0.29 eV (31%) too low and the 3 recombinations 0.28 eV (22%) too high. In rev-vdW-DF2, 29 differences between them of over 0.2 eV (0.87 on average) were 58% off, and 86% had the right sign. So rev-vdW-DF2 missed our pass mark (0.2 eV and 25%, with differences under 50% off and 85% right in sign). RPBE met it. Trends between faces are barely tested. No measured case had a halogen, a precursor or a large ligand, or was on Mo or a silicide.", "In all 26 whole reactions that were checked against tabulated enthalpies (of metal halides, carbonyls and RuO₄), all four methods put the way from the gaseous precursor to the film too far uphill, by a mean 1.6 to 1.9 eV a molecule (47% to 57% of the mean size). Their spread doesn't show this error, and how it's shared among the steps is unknown.", "A random 162 steps were searched again on PET-MAD alone, about three times as hard and from another seed. In rev-vdW-DF2 its top was over 0.1 eV lower (about 14% of a typical barrier) in 24, and that much higher in 11. Only 10 of the lower ones were converged saddles that lead to the products, and those were at most 0.5 eV lower.", "As a test of the program alone, VASP made r²SCAN+rVV10 single points on the same structures for 1099 steps of smaller fragments without spin. Its barriers differed from our DFT code's by a mean 0.004 eV (0.6% of their mean size), and by at most 0.03."], "outcome": "The top is a saddle that was converged on DFT's forces, with a negative curvature along its mode. DFT relaxations from its two sides gave the structures before and after it. Those could stop at 0.05 eV/Å, so either may be a shelf and no true minimum. The Cu–C distance is already 2.40 Å in the minimum before this saddle, which is past what counts as a bond. DFT also followed that first stretch, and its top lies 0.00 eV lower in rev-vdW-DF2, though that is no converged saddle.", "top_above_the_reactants_eV": {"rev-vdW-DF2": 0.16, "r²SCAN+rVV10": 0.08, "optB88-vdW": 0.13, "RPBE": 0.15, "range": "0.08 eV, 62% of their mean size (0.08 eV without RPBE)"}, "reaction_energy_eV": {"rev-vdW-DF2": -0.02, "r²SCAN+rVV10": -0.08, "optB88-vdW": -0.09, "RPBE": -0.07, "range": "0.07 eV, of values near zero (0.07 eV without RPBE)", "signs": "too near zero to tell"}, "rates": {"about": "By transition-state theory, at kT/h over the highest in free energy of the top and the two sides, with no tunnelling, diffusion or count of equivalent paths. Where two fragments meet, a constant is per site, and is to be multiplied by both coverages. The adsorbate's atoms vibrate harmonically on a rigid slab, with imaginary modes and those under 50 cm⁻¹ raised to that, which understates the entropy of what is loosely bound.", "°C": [200, 300, 400], "forward": {"rev-vdW-DF2_zero_point_change_to_the_top_eV": 0.0, "rev-vdW-DF2_prefactor_over_the_top_at_300_°C_per_s": "2.5e+12", "log10_rate_constant_per_s": {"rev-vdW-DF2": [10.6, 10.9, 11.2], "r²SCAN+rVV10": [11.5, 11.7, 11.8], "optB88-vdW": [10.9, 11.2, 11.4], "RPBE": [10.8, 11.1, 11.3], "range": [0.9, 0.8, 0.6], "range_without_RPBE": [0.9, 0.8, 0.6]}}, "backward": {"rev-vdW-DF2_zero_point_change_to_the_top_eV": -0.01, "rev-vdW-DF2_prefactor_over_the_top_at_300_°C_per_s": "3.0e+12", "log10_rate_constant_per_s": {"rev-vdW-DF2": [10.7, 11.0, 11.2], "r²SCAN+rVV10": [10.9, 11.2, 11.4], "optB88-vdW": [10.2, 10.6, 10.9], "RPBE": [10.2, 10.6, 10.9], "range": [0.7, 0.6, 0.5], "range_without_RPBE": [0.7, 0.6, 0.5]}}}, "in_rev-vdW-DF2": {"apart": {"Cu(cyclo[CCHCHCHCH])*": "Cu to 4 Al and 1 Cu; C to 1 Al (×3)", "Cu*": "Cu to 4 Al and 2 Cu", "cyclo[CCHCHCHCH]*": "C to 2 Al; C to 1 Al (×2)"}, "along_the_path": {"before": {"eV_against_the_top_on_the_structures_mesh": 0.0, "parting_Cu1–C5_Å": 2.4, "bonded": "Cu to 3 Al and 1 Cu; C to 2 Al; C to 1 Al (×2)"}, "top": {"eV_against_the_top_on_the_structures_mesh": 0.0, "parting_Cu1–C5_Å": 2.59, "bonded": "Cu to 4 Al and 2 Cu; C to 2 Al; C to 1 Al (×2)"}, "after": {"eV_against_the_top_on_the_structures_mesh": -0.08, "parting_Cu1–C5_Å": 3.92, "bonded": "Cu to 5 Al and 2 Cu; C to 2 Al; C to 1 Al (×2)"}}, "at_the_top": {"bonds_to_the_slab_Å": {"Cu1–Al(s)": [2.34, 2.35, 2.36, 2.92], "Cu1–Cu(s)": [2.63, 2.71], "C2–Al(s)": [2.0, 2.24], "C3–Al(s)": [2.4], "C9–Al(s)": [2.23]}, "own_bonds_Å": {"C2–C3": 1.44, "C3–C5": 1.43, "C5–C7": 1.4, "C2–C9": 1.47, "C7–C9": 1.42}, "bader_charge_e": -2.51, "bader_charges_e": {"Cu1": -0.95, "C2": -1.0, "C3": -0.2, "C5": -0.09, "C7": -0.04, "C9": -0.4}, "work_function_eV": {"clean": 4.06, "with_it": 3.9}, "d_band_centre_of_the_bonded_atoms_when_clean_eV": -3.8, "largest_move_of_a_slab_atom_Å": 0.88, "wavenumbers_cm-1": "70 91 117 157 168 196 217 225 277 560 597 696 734 799 821 842 865 985 1014 1048 1087 1138 1250 1308 1378 1413 3028 3076 3108 3124", "structure_Å": "Cu1 0.00 0.00 0.69; C2 -2.14 -2.59 1.62; C3 -1.88 -1.27 2.13; H4 -2.57 -0.43 2.08; C5 -0.65 -1.26 2.86; H6 -0.25 -0.41 3.41; C7 -0.14 -2.56 2.86; H8 0.76 -2.89 3.38; C9 -0.99 -3.39 2.08; H10 -1.07 -4.47 2.23; Al(s) 0.08 0.15 -2.23; Cu(s) 0.91 -1.88 -0.91; Cu(s) -1.95 0.98 -0.91; Al(s) 2.28 0.06 0.18; Al(s) -1.59 -1.48 -0.25; Al(s) 0.02 2.30 0.19; Al(s) -3.51 -3.42 0.42; Al(s) 0.01 -3.95 0.16"}}, "doubts": ["Some of these results are doubtful; see the notes after them."], "notes_on_the_results": {"doubts": ["Cu* moves distant atoms of the slab by up to 0.63 Å, so its energy may include a change of the face itself.", "On a rigid slab the saddle has no imaginary mode, so its lowest one is left out of the rates.", "The top moves an atom of the slab by 0.88 Å, so it doesn't simply lie on the face as that was cut."]}, "run_times": ["a search for a fragment's poses with the learned potential PET-MAD (98 atoms): 1,121 s on 16 vCPUs (AMD EPYC).", "a search for a step's saddles with the learned potential PET-MAD (98 atoms): 1,202 s on 16 vCPUs (Intel Xeon).", "rev-vdW-DF2 search for a saddle and its ends in our DFT code, with the learned potential PET-MAD choosing the steps, 2 runs (98 atoms): 452 to 1,944 s each on 16 vCPUs (AMD EPYC, Intel Xeon).", "rev-vdW-DF2 relaxation of a slab in our DFT code (88 atoms): 45 s on 16 vCPUs (AMD EPYC).", "rev-vdW-DF2 single point on a slab in our DFT code, with a search for lower electronic states, 3 runs (88 to 98 atoms): 29 to 243 s each on 16 vCPUs (AMD EPYC).", "r²SCAN+rVV10 single point on a slab in our DFT code, with a search for lower electronic states, 2 runs (88 to 98 atoms): 112 to 128 s each on 16 vCPUs (AMD EPYC).", "optB88-vdW single point on a slab in our DFT code, with a search for lower electronic states, 2 runs (88 to 98 atoms): 32 to 57 s each on 16 vCPUs (AMD EPYC).", "RPBE single point on a slab in our DFT code, with a search for lower electronic states, 2 runs (88 to 98 atoms): 34 to 62 s each on 16 vCPUs (AMD EPYC, Intel Xeon).", "searches for saddles and their ends with a learned potential, and not DFT (98 atoms): 57 s on one shared H100.", "rev-vdW-DF2 force constants of an adsorbate by finite differences in our DFT code, 2 runs (98 atoms): 752 to 904 s each on 16 vCPUs (AMD EPYC)."]}